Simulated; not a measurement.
{"formula": "MgP2", "space_group": "P4_32_12", "property": "point defect", "of": {"defect": "Si on P's site", "site": ["P", "8b", 0.196, 0.7199, 0.436]}, "method": {"name": "r²SCAN supercell at one k-point, searched from several starting structures in PBEsol, corrected for its size, and set against HSE06's band edges", "program": "VASP 6.6.1, with our DFT code for the band edges and the permittivity, and pydefect 0.10.1 for the correction", "known_error": "Twenty-four acceptors' levels were 0.26 eV from measured ones on average, and mostly too deep; formation energies were 0.5 eV off for Schottky and Frenkel pairs, nearly all in halides, and a like calculation of neutral oxygen vacancies was 0.8 eV off."}, "notes": ["Only the nearest neighbours are listed, so longer bonds may be left out.", "The remaining notes are on the crystal's structure and ground state.", "The gap in r²SCAN is typically 20 to 30% too narrow, by our tests."], "caution": "Some of these results are doubtful; see the notes after them.", "values": {"host_band_gap_eV": 2.15, "stable_charges": [1, 0, -1], "transition_levels": [{"charges": "+1/0", "above_valence_band_eV": 0.41, "below_conduction_band_eV": 1.74}, {"charges": "0/-1", "above_valence_band_eV": 1.19, "below_conduction_band_eV": 0.97}], "formation_energy_with_fermi_level_at_valence_band_top_eV": {"+1": 1.49, "0": 1.9, "-1": 3.09}, "formation_energy_with_fermi_level_in_mid_gap_eV": 1.9, "growth_for_these_energies": {"favours_the_defect": "most", "chemical_potentials_from_elements_at_0_K_eV": {"Si": -0.48, "P": -0.19}, "in_equilibrium_with": ["the phases into which the crystal would decompose, in its place", "solid Mg₃P₂ from the Materials Project", "solid MgP₄ from the Materials Project", "solid MgSiP₂ from the Materials Project"]}, "unpaired_electrons": {"+1": 0, "0": 1, "-1": 0}, "capture_of_a_carrier": {"charge_before": -1, "captures": "hole", "zero_phonon_line_eV": 1.18, "relaxation_energy_eV": 0.22, "mean_phonon_energy_meV": 34, "huang_rhys_factor": 6.5, "classical_barrier_to_nonradiative_capture_eV": 1.06, "emission_peak_if_radiative_eV": 0.96, "emission_width_at_300_K_eV": 0.27}}, "structure": {"cell": {"a": 5.31, "c": 19.639}, "sites": [["Mg", "8b", 0.1256, 0.3535, 0.1991], ["P", "8b", 0.0191, 0.0225, 0.6272], ["P", "8b", 0.196, 0.7199, 0.436]], "relaxed_in": "r²SCAN", "starting_structure": "a guess, made by putting other elements into another crystal's structure, and relaxing or resizing it with learned potentials"}, "ground_state": {"method": "r²SCAN", "program": "our DFT code", "energy_above_hull_meV_per_atom": 60, "magnetic_order": "none"}, "notes_on_the_results": {"notes": ["Charges from +1 to −1 were calculated, in a supercell of 96 atoms whose images lie 10.6 Å apart. There, at one mean-value k-point, away from Γ, VASP relaxed ten defect structures with PBEsol, and then, with r²SCAN, the best at each charge that the defect held. A relaxation stops, often at its first step in the second functional, once it is predicted to gain under 4 meV more in the first or 8 meV in the second, and that gain is counted. One that runs out of steps may have up to 50 meV left. The size correction (after Kumagai and Oba) uses a static permittivity of 8.1 to 8.8 by axis. Of two sites it is on the one that is lowest at a charge of −1, by 0.04 eV in PBEsol. Its other charges were started only there, and on another site its levels may differ.", "Aligned by the mean electrostatic potential, HSE06's valence-band top lies 0.32 eV below r²SCAN's, and its conduction-band bottom 0.16 eV above r²SCAN's, whose gap is 1.67 eV with the supercell's settings. Unless it is said below, a deep level stays put while those edges move, so its depth changes by that edge's shift.", "At a charge of −1, it has 2 P at 2.25 Å and 2 Mg at 2.56 to 2.63 Å, where P had 2 P at 2.17 to 2.22 Å and 2 Mg at 2.55 to 2.60 Å. At a charge of 0, with one unpaired electron and 44% of the atoms' spin on one Si, it has 2 P at 2.24 Å and 2 Mg at 2.69 Å, where P had 2 P at 2.17 to 2.22 Å and 2 Mg at 2.55 to 2.60 Å. At a charge of +1, it has 2 P at 2.18 to 2.21 Å and 1 Mg at 2.67 Å, where P had 2 P at 2.17 to 2.22 Å and 2 Mg at 2.55 to 2.60 Å (of which 1 Mg is now 3.01 Å away), and lies 0.4 Å off the site.", "These energies put the crystal 60 meV per atom above its competing phases of other formulas, so it is taken as level with them, which narrows the chemical potentials' range or fixes them.", "At a charge of −1 the defect can capture a hole from the valence-band top, which frees 1.18 eV. The atoms then move, by 2.1 amu^½ Å in mass-weighted distance, and give 0.22 eV to phonons, so the emission peaks at 0.96 eV. Of that relaxation, 0.03 eV is the correction for the cell's size, mostly for the ions' polarisation beyond it. The motion and its forces are only those within the cell. By the forces that set off that motion, the phonons' mean energy is 34 meV, and so the Huang–Rhys factor is 6.5. That makes the band 0.20 eV wide at half its height in the cold, and 0.27 eV at 300 K. The two states' parabolas cross 1.1 eV up, which is the classical barrier to capture without light. Any error in HSE06's gap passes into these energies. Stiff modes rule the phonons' mean energy, so the Huang–Rhys factor is a lower bound. In our tests in GaN, this method's emission peaks were 0.15 to 0.9 eV too low.", "No growth is in equilibrium with so unstable a crystal. Its own atoms' chemical potentials are on average 0.06 eV higher than those that are used, and one element's may be many times that, which would shift the formation energies, but not the levels."]}, "run_times": {"this_property": ["Our DFT code, r²SCAN single point (24 atoms, 18 k-points): 14 s on 4 vCPUs (AMD EPYC).", "Our DFT code, HSE06 single point with band energies (24 atoms, 18 k-points, bands at 3 k-points): 2.5 min on 16 vCPUs (Intel Xeon).", "Our DFT code, r²SCAN single point with band energies (24 atoms, 36 k-points, bands at 4 k-points): 16 s on 4 vCPUs (AMD EPYC).", "Our DFT code, r²SCAN DFPT Γ-point phonons, permittivity and Born charges with their ground state (24 atoms, 32 k-points, further k-points of its own for the field's response): 2.0 min on 16 vCPUs (AMD EPYC).", "pydefect, finite-size charge corrections, 10 runs: 3 to 4 s each on 4 vCPUs (AMD EPYC), summing to 32 s.", "Its runs, timed or not, include those on the perfect crystal, and any on an element, but not those behind its hull of competing phases."]}}